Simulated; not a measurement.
{"formula": "CaGeWO6", "space_group": "P-31c", "property": "lattice thermal conductivity", "of": {"temperature_K": 600}, "method": {"name": "the phonons' Boltzmann equation with three-phonon, four-phonon and isotope scattering, and wave-like tunnelling between branches, on forces from r²SCAN", "program": "The DFT code, phono3py 4.13 and FourPhonon 1.3, with our own scripts for the force constants", "known_error": "In our test of r²SCAN near 300 K on 7 crystals with such strongly damped phonons, it was typically a factor of 1.4 from the measured value, and mostly too low."}, "notes": ["The crystal is taken as perfectly ordered, and any mixing of its elements on one kind of site, as in a solid solution, would usually lower the conductivity, and greatly if their masses differ widely.", "The conductivity is a mean over directions, for the perfect lattice as it is at 0 K, whether or not that survives to this temperature.", "The force constants were fitted to the forces in 78 randomly displaced supercells, with Born charges found by perturbation theory with r²SCAN.", "The strongest bonds set the cubic forces' share, which says little of a loosely held atom.", "The carriers' medians are weighted by the heat that each mode carries, and that of the free path needn't be the product of the other two. These medians follow whichever modes still carry the heat, so more scattering can raise them.", "Branches are counted from the lowest at each wavevector.", "The phonons' mesh has 405 wavevectors, and a listed mode's share of the heat is that of all its equivalent wavevectors together. The modes nearest Γ also stand for the longer waves that the mesh misses, so their shares, and those of the lowest frequencies, depend on the mesh.", "Tunnelling between branches is in the conductivity, and is left out of the shares of the heat and of the medians.", "Wavevectors q are in the reciprocal axes of the conventional cell.", "The values leave out spin–orbit coupling.", "The remaining notes are on the crystal's structure and ground state.", "In a wide-gap oxide of Ti, V, Nb, Ta, Mo or W, the gap in r²SCAN is typically 0 to 15% below the measured edge of absorption, by our tests."], "caution": "Some of these results are doubtful; see the notes after them.", "values": {"conductivity_W_per_m_K": 2.6, "conductivity_by_axis_W_per_m_K": {"a": 3.1, "b": 3.1, "c": 1.6}, "isotopically_pure_conductivity_W_per_m_K": 2.6, "conductivity_in_100_nm_grains_W_per_m_K": 2.2, "conductivity_by_axis_within_one_100_nm_grain_W_per_m_K": {"a": 2.6, "b": 2.6, "c": 1.4}, "frequency_below_which_heat_is_carried_in_100_nm_grains_cm-1": {"50%": 65, "90%": 186}, "percent_of_heat_by_the_lowest_three_branches_in_100_nm_grains": 51, "lattice_thermal_diffusivity_mm2_per_s": 0.86, "isochoric_heat_capacity_MJ_per_m3_K": 3.07, "heat_carriers": {"median_free_path_nm": 13, "median_speed_km_per_s": 2.9, "median_lifetime_ps": 4.2, "percent_of_heat_capacity_that_carries_half_the_heat": 0.64}, "frequency_below_which_heat_is_carried_cm-1": {"50%": 59, "90%": 162}, "percent_of_heat_by_frequency_cm-1": {"0 to 50": 33, "50 to 100": 44, "100 to 150": 13, "150 to 200": 3, "200 to 250": 2, "250 to 300": 1, "over 300": 4}, "percent_of_heat_by_branch": {"1": 18, "2": 18, "3": 21, "4": 11, "5": 4, "6": 4, "7 to 54": 23}, "modes_that_carry_the_most_heat": [{"branch": 3, "at": "q = (1/9, 0, 0)", "equivalent_wavevectors": 6, "frequency_cm-1": 57, "speed_km_per_s": 6.6, "lifetime_ps": 11, "percent_of_heat": 11.8}, {"branch": 4, "at": "q = (1/9, 0, 1/5)", "equivalent_wavevectors": 12, "frequency_cm-1": 62, "speed_km_per_s": 5.6, "lifetime_ps": 4.9, "percent_of_heat": 6.5}, {"branch": 2, "at": "q = (1/9, 0, 1/5)", "equivalent_wavevectors": 12, "frequency_cm-1": 33, "speed_km_per_s": 3.4, "lifetime_ps": 11, "percent_of_heat": 5.6}, {"branch": 1, "at": "q = (1/9, 0, 1/5)", "equivalent_wavevectors": 12, "frequency_cm-1": 31, "speed_km_per_s": 2.9, "lifetime_ps": 15, "percent_of_heat": 5.2}, {"branch": 2, "at": "q = (1/9, 0, 0)", "equivalent_wavevectors": 6, "frequency_cm-1": 31, "speed_km_per_s": 3.5, "lifetime_ps": 12, "percent_of_heat": 3.9}, {"branch": 3, "at": "q = (0, 0, 1/5)", "equivalent_wavevectors": 2, "frequency_cm-1": 30, "speed_km_per_s": 4.3, "lifetime_ps": 24, "percent_of_heat": 3.1}, {"branch": 1, "at": "q = (1/9, 0, 0)", "equivalent_wavevectors": 6, "frequency_cm-1": 21, "speed_km_per_s": 2.3, "lifetime_ps": 19, "percent_of_heat": 2.7}, {"branch": 5, "at": "q = (1/9, 0, 2/5)", "equivalent_wavevectors": 12, "frequency_cm-1": 72, "speed_km_per_s": 4.2, "lifetime_ps": 3.2, "percent_of_heat": 1.9}], "heat_capacity_weighted_anharmonic_linewidth_percent_of_frequency": 5.7, "cubic_forces_at_classical_thermal_displacements_percent_of_harmonic": 20, "four_phonon_percent_of_heat_carrying_phonons_scattering": 10, "tunnelling_percent_of_conductivity": 22}, "structure": {"cell": {"a": 5.062, "c": 10.021}, "sites": [["Ca", "2b", 0, 0, 0], ["Ge", "2c", "1/3", "2/3", 0.25], ["W", "2d", "2/3", "1/3", 0.25], ["O", "12i", 0.004, 0.3786, 0.1448]], "relaxed_in": "r²SCAN", "starting_structure": "a calculated one from the Alexandria database"}, "ground_state": {"method": "r²SCAN", "program": "dft", "energy_above_hull_meV_per_atom": 92, "magnetic_order": "none"}, "notes_on_the_results": {"notes": ["The conductivity would be 9% higher without four-phonon scattering, and unchanged in the relaxation-time approximation.", "Our own correction for the longest sound waves, which phono3py's mesh samples poorly, gives 13% of the conductivity.", "The grains' walls are taken to scatter every phonon. The conductivity in grains includes 0.57 W/(m K) of tunnelling, which was calculated again with the walls' scattering added to the modes' widths. The values by axis within one grain include tunnelling.", "Tunnelling isn't calculated again for the mean values without four-phonon scattering and with one isotope of each element, but is held at 0.57 W/(m K).", "By the fitted force constants, the lowest optical mode at Γ is 66 cm⁻¹, moving the atoms mostly perpendicular to c, with 54% of its kinetic energy on W, 26% on O and 21% on Ge; and the lowest mode of the waves that double the cell, at M, is 26 cm⁻¹, with 68% of its kinetic energy on W and 21% on Ca. Under 40 cm⁻¹ the fit can be off by tens of cm⁻¹, and can hide a weak instability. A mode can be low because its atoms are heavy, so these shares needn't show which atom is held most loosely.", "At 600 K its phonons are strongly damped. Heat then also shifts their frequencies, which is left out, and can change the value by a third or more.", "A separate calculation of its harmonic spectrum, by frozen waves, found no imaginary mode at its own wavevectors."]}, "run_times": {"this_property": ["Drawing of randomly displaced supercells: 2 s on 4 vCPUs (AMD EPYC).", "r²SCAN single point, 76 runs: from 8 s (54 atoms, 2×2×2 k-mesh) to 22 s (90 atoms, 2×2×2 k-mesh) on 16 vCPUs (AMD EPYC), summing to 16 min.", "r²SCAN single point, 6 runs (54 atoms, 6 k-points): 17 to 22 s each on 4 vCPUs (AMD EPYC), summing to 1.9 min.", "r²SCAN DFPT permittivity and Born charges with their ground state (18 atoms, 48 k-points, further k-points of its own for the field's response): 14 s on 16 vCPUs (AMD EPYC).", "phono3py and FourPhonon, phonon Boltzmann transport with three-phonon scattering and randomly sampled four-phonon processes, after a fit of force constants to given forces (18 atoms, 405 three-phonon q-points): 5.1 min on 16 vCPUs (AMD EPYC).", "Together these used 5.7 vCPU-hours."]}}